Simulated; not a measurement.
{"formula": "PaFeAsN", "space_group": "P4/nmm", "property": "orbital make-up of the electronic states", "method": {"name": "r²SCAN, with Löwdin's projections of the states", "program": "our DFT code", "known_error": "In our tests on 61 crystals, our DFT code and VASP agreed within 0.05 eV on a centre and 1 point on a share nine times in ten, but another choice of orbitals often changes a share by 10 to 60% of itself, and typically moves a centre by 0.1 eV, or by 0.3 for an early metal's d and 0.7 for a metal's p."}, "notes": ["Our DFT code projects the states on free atoms' orbitals, made orthogonal by Löwdin's method, and our own script averages over energy, so counts and shares are approximate.", "A shell's centre is the mean energy of the middle 80% of its filled states, over all its element's atoms, and its marks are the means around their 10% and 90% points. Its count includes its share of the bonds, so a formally empty shell has one too.", "What a shell has below the lowest energy that is counted, as in the 2s bands of N, O and F, is left out, so its count can be short.", "Energies are from the Fermi level, and states are counted down to −12 eV, or −17 for As 4s. A shell may have gaps between its marks, so its centre is a mean and needn't be a level. Weight in a distant band can pull a mark far out, and the centre too.", "In reality the 5f states of Pa are much changed by spin–orbit coupling and by correlation, which are left out, so their figures are only a rough guide.", "Densities of states are of both spins, and are converged to about 5%, except beside narrow peaks and in dips. Those at the Fermi level are averaged over about 0.1 eV, so beside a steep edge they take in its tail.", "The rest of the states lies in shells that aren't named, such as most elements' outer s, or in no orbital, as between the atoms. Most metals' empty p shells aren't projected on, so their neighbours' counts and shares take in part of that weight.", "The d shell of Pa is wide enough to take in part of the neighbours' states, so its weight in the filled states and at the Fermi level can be too high.", "The remaining notes are on the crystal's structure and ground state.", "Few compounds of Pa have been made, so a missing competing phase is likelier than usual.", "DFT can miss strong correlation in the 5f bands of protactinium, so the real states at the Fermi level may be quite different.", "In square sheets of Fe in tetrahedra, r²SCAN gives moments that are too large, and often a gap. Real crystals with such sheets are mostly metals, with smaller moments or, as in FeSe and LiFeAs, no magnetic order.", "r²SCAN can give a metal moments that are too large, or that the real one lacks, and can choose the wrong order."], "caution": "The crystal's structure or ground state is in some doubt; see the notes after the results.", "values": {"filled_shells": {"Pa 6d": {"electrons_per_atom": 2.2, "centre_eV": -4.5, "lower_mark_eV": -7.9, "upper_mark_eV": -1.4}, "Pa 5f": {"electrons_per_atom": 1.6, "centre_eV": -2.57, "lower_mark_eV": -4.9, "upper_mark_eV": -0.6}, "Fe 3d": {"electrons_per_atom": 6.7, "centre_eV": -2.94, "lower_mark_eV": -4.8, "upper_mark_eV": -0.8}, "As 4s": {"electrons_per_atom": 1.5, "centre_eV": -11.69, "lower_mark_eV": -12.3, "upper_mark_eV": -8.6}, "As 4p": {"electrons_per_atom": 3.8, "centre_eV": -3.71, "lower_mark_eV": -5.8, "upper_mark_eV": -1.2}, "N 2p": {"electrons_per_atom": 3.6, "centre_eV": -4.15, "lower_mark_eV": -5.6, "upper_mark_eV": -2.5}}, "states_at_the_fermi_level_per_eV_per_atom": 0.2, "mean_states_per_eV_per_atom_in_ranges_from_the_fermi_level": {"−1.5 to 0 eV": 0.56, "−0.3 to 0 eV": 0.17, "0 to 0.3 eV": 0.3, "0 to 1.5 eV": 1.7}, "shares_at_the_fermi_level_percent": {"Pa 5f": 45, "Fe 3d": 34, "Pa 6d": 13, "As 4p": 4, "N 2p": 1, "the rest": 3}, "states_at_the_fermi_level_per_eV_per_atom_of_its_element": {"Pa 6d": 0.11, "Pa 5f": 0.36, "Fe 3d": 0.28, "As 4s": 0.001, "As 4p": 0.034, "N 2p": 0.009}}, "structure": {"origin_choice": 2, "cell": {"a": 3.833, "c": 8.631}, "sites": [["Pa", "2c", 0.25, 0.25, 0.3578], ["Fe", "2a", 0.75, 0.25, 0], ["As", "2c", 0.25, 0.25, 0.8157], ["N", "2b", 0.75, 0.25, 0.5]], "relaxed_in": "r²SCAN", "starting_structure": "a calculated one from the Alexandria database"}, "ground_state": {"method": "r²SCAN", "program": "our DFT code", "energy_above_hull_meV_per_atom": 0, "magnetic_order": "ferromagnetic", "kind_of_order_is_decided_in_this_method": false}, "notes_on_the_results": {"notes": ["Within 1.5 eV of the Fermi level the density of states, per eV and atom and averaged over about 0.1 eV, is highest (3.00) at +1.30 eV. Within 1.5 eV of the Fermi level it is lowest (0.16) at −0.10 eV.", "The remaining notes are on the crystal's structure and ground state.", "The magnetic order is undecided, since the lowest states are too close to rank with confidence."]}, "run_times": {"this_property": ["Our DFT code, r²SCAN single point with density of states (8 atoms, 324 k-points, 2,312-point k-mesh for the density of states, spin-polarised): 52 s on 16 vCPUs (Intel Xeon)."]}}